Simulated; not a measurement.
{"formula": "YCrSnO6", "space_group": "Cc", "property": "band gap", "method": {"name": "HSE06, without phonons or spin–orbit coupling, but for the values that name the coupling", "program": "dft", "known_error": "In our tests on 44 magnetic insulators of 3d metals, HSE06 missed the measured gap, mostly an edge of absorption, by 0.7 eV on average, and was usually too wide."}, "notes": ["The least direct gap is taken within one spin.", "HSE06's band edges were sought on its k-mesh, at points where the ground state's bands lie at or near their edges, and where its own levels pointed to a narrower gap. So a place that symmetry doesn't fix is usually taken from those bands, and is only rough.", "HSE06 can hold up moments and open a false gap in a compound that is really a metal, as many with one d electron or a mixed valence are.", "That is with the moments along c, and is only an estimate, since a magnet's band edges may be other states in the two methods.", "Coordinates of k are in the reciprocal axes of the conventional cell.", "The remaining notes are on the crystal's structure and ground state.", "r²SCAN+U can choose the wrong magnetic order, or give one to a crystal that really has none.", "With a U, an order of the d orbitals can distort a crystal far more than it really does."], "structure": {"cell": {"a": 5.182, "b": 8.875, "c": 9.619, "beta": 90.51}, "sites": [["Y", "4a", 0, 0.0051, 0], ["Cr", "4a", 0.0004, 0.3311, 0.2506], ["Sn", "4a", 0.4901, 0.1681, 0.2478], ["O", "4a", 0.1184, 0.4821, 0.3598], ["O", "4a", 0.1503, 0.1857, 0.3591], ["O", "4a", 0.1812, 0.1759, 0.8609], ["O", "4a", 0.2841, 0.3285, 0.1383], ["O", "4a", 0.3277, 0.3064, 0.6386], ["O", "4a", 0.3453, 0.0068, 0.6381]], "relaxed_in": "r²SCAN+U (U = 1 eV on Cr)", "starting_structure": "a calculated one from the Open Quantum Materials Database"}, "values": {"band_gap_eV": 1.71, "gap_type": "indirect", "valence_top_at": "near k = (0.62, 0, −0.23)", "conduction_bottom_at": "Γ", "least_direct_gap_eV": 1.83, "least_direct_gap_at": "Γ", "band_gap_with_spin_orbit_eV": 1.71, "sizes_of_the_largest_moments_within_atomic_spheres_μB": {"Cr": 0.99}}, "ground_state": {"method": "r²SCAN+U", "program": "dft", "energy_above_hull_meV_per_atom": 173, "band_gap_eV": 0.37, "band_gap_with_spin_orbit_eV": 0.37, "magnetic_order": "ferromagnetic"}, "notes_on_the_results": {"notes": ["Both edges belong to the majority spin.", "Spin–orbit coupling doesn't change the gap in r²SCAN+U on this structure, and so is taken not to change HSE06's.", "The remaining notes are on the crystal's structure and ground state.", "The crystal's relaxation began in space group P-31c with 18 atoms in the primitive cell, and didn't keep that symmetry."]}, "run_times": {"this_property": ["HSE06 single point with band energies (18 atoms, 32 k-points, bands at 6 k-points, spin-polarised): 76 s on 16 vCPUs (AMD EPYC)."]}}